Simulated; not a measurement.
{"material": "amorphous SiO₂/largely crystalline HfO₂ with an oxide layer of 75% Sr and 25% V", "family": "dipole layers between amorphous silica and largely crystalline hafnia", "design": {"dopant": "V", "codopant": "Sr", "share": 75}, "added_cations_1e14_per_cm2": {"Sr": 5.44, "V": 1.81}, "method": "Learned potentials made this structure. NEP89 quenched the two films, and PET-MAD relaxed them, and then, with every mass set to 25 u, melted the middle of the stack at 5000 K, held it at 3200 K for 4.5 ps, cooled it to 1400 K in 9 ps and then to 100 K, and relaxed it. r²SCAN at 500 eV (PAW, Γ point, dipole correction) then relaxed it for up to 12 steps, towards 0.12 eV/Å. Atoms tagged 0 stayed where the potentials put them, and those tagged 2 moved as one body. The undoped stacks' and crystalline oxides' values were calculated beforehand in the DFT code, with the same PAW files. A threshold shift is the vacuum step of a blank, which is the same stack with a layer of HfO₂, less this stack's.", "check_against_measurements": "This method missed its check: for six elements, differences between mean shifts were 0.32 V off, where 0.25 was allowed and predicting no change gives 0.44. That supports a large change's direction, and not its size. The other quantities are unchecked. Measured with Sr alone, in other stacks: the most negative of five caps of unknown dose (Kirsch et al., Applied Physics Letters, 2008), whose shifts were 0.25 to 0.6 V in size (Sivasubramani et al., VLSI Symposium 2007). No measured shift was compared for V.", "limits": "There is no silicon channel, gate metal or fixed charge, and the layer was put at the interface by hand. The potentials have no explicit long-range electrostatics. PET-MAD's energies favour large dipoles more than r²SCAN's do, so it probably exaggerates differences between layers. The slab's free faces can set its gap. The melt's height is fixed by an assumed volume for each oxide, which the added thickness mostly repeats.", "note": "This is one small glass. Its step scatters from glass to glass by 0.6 to 1.2 V, depending on the layer, so only the mean of many is a prediction. A state's shares are as the DFT code divides it among the atoms, and another division would give other shares.", "zero_of_the_shifts": "The blank only adds HfO₂ to HfO₂, which should shift nothing, yet its vacuum step lies 0.26 ± 0.05 V from that of the stack with no layer, for an unknown cause. So the zero of these shifts is unsure by about that much, and those from the blank were mostly more negative than the measured ones.", "threshold_shift_of_all_cells_V": {"mean": -0.966, "standard_error": 0.083, "cells": 128, "mean_from_the_stack_with_no_layer": -0.702}, "r2SCAN": {"vacuum_step_hafnia_less_silica_eV": 0.125, "slab_gap_eV": 2.176, "highest_filled_state_shares": {"O": 0.95, "Si": 0.0, "Hf": 0.05, "Sr": 0.0, "V": 0.0}, "lowest_empty_state_shares": {"O": 0.3, "Si": 0.01, "Hf": 0.01, "Sr": 0.0, "V": 0.68}, "threshold_shift_V": -1.785, "largest_force_left_eV_per_angstrom": 0.11, "dopants": {"Sr": {"effective_coordination_number": 5.5, "oxygen_bond_angstrom": 2.559, "share_of_its_oxygens_on_Si": 0.39, "share_of_its_oxygens_on_Hf": 0.61}, "V": {"effective_coordination_number": 3.55, "oxygen_bond_angstrom": 1.702, "share_of_its_oxygens_on_Si": 0.25, "share_of_its_oxygens_on_Hf": 0.38}}, "Si_O_Si_bridges": 44, "oxygens_on_one_Si": 8, "O_O_bonds": 0}, "structure_from_the_learned_potentials": {"cell_angstrom": [10.5, 10.5, 29.0], "elements": "O O O O O O Si O O O O Si O Si O O O O O O Si Si O O O Si O O Si Si O O Si O O O Si Si O O O Si O Si O Si O O O O O Si Si Si O O Si Si O Si O Si O Si O O O Si O O O Si O Hf Hf O O Hf O Hf Hf O O Hf O O Hf O O O O O Hf Hf Hf O O O O O O Hf O Hf O O O Hf O Hf O Hf Hf Hf O O Hf O O O O O O Hf O O O O O O O O Hf O O O Hf Hf O O Hf Hf O O O Sr Sr O V Sr Sr O O Sr O Sr O V O O O O O", "tags": "0111001010010010101010111001010000101100101101000110011100100100110111011222112211222222211111112221222212221112211111212111122211211221212221111111111111111111111", "positions_angstrom": [[5.513, 0.102, 5.379], [9.501, 0.697, 9.654], [10.307, 6.703, 11.937], [5.958, 6.958, 10.331], [1.048, 9.253, 6.142], [4.401, 6.578, 8.267], [4.335, 3.157, 9.462], [0.268, 1.223, 5.338], [7.776, 1.982, 14.014], [9.171, 1.807, 7.324], [7.974, 6.078, 5.21], [6.106, 2.015, 14.266], [6.774, 4.021, 6.188], [9.333, 6.546, 7.951], [8.264, 0.338, 12.02], [2.059, 8.61, 8.456], [8.884, 8.804, 10.594], [5.366, 3.629, 8.27], [9.356, 6.472, 9.542], [2.837, 3.448, 8.829], [5.076, 7.701, 9.217], [8.251, 4.642, 5.988], [4.82, 4.023, 10.722], [7.903, 6.673, 11.853], [5.569, 2.993, 15.439], [6.03, 10.327, 8.393], [4.247, 4.987, 6.225], [6.837, 0.027, 9.824], [10.263, 1.562, 8.476], [2.488, 8.831, 9.965], [8.074, 7.434, 7.397], [4.642, 2.486, 5.971], [9.298, 1.867, 5.704], [9.106, 3.44, 5.266], [2.786, 0.858, 12.69], [2.879, 0.58, 5.878], [8.643, 0.65, 13.573], [1.41, 6.306, 11.574], [4.71, 0.629, 7.852], [7.489, 8.835, 5.283], [4.096, 1.668, 10.227], [4.408, 0.924, 6.262], [1.762, 7.685, 10.797], [2.778, 1.187, 11.069], [7.22, 0.104, 7.339], [5.989, 3.882, 11.868], [5.75, 8.758, 8.156], [9.016, 5.047, 7.377], [2.831, 7.26, 6.322], [1.714, 2.424, 10.981], [2.149, 10.332, 10.441], [1.318, 0.357, 6.258], [1.547, 7.996, 7.049], [1.525, 3.561, 9.813], [10.372, 7.102, 15.805], [1.267, 4.996, 10.526], [7.268, 7.373, 5.963], [4.265, 6.544, 6.645], [5.892, 7.969, 12.93], [5.257, 3.793, 6.657], [1.049, 0.831, 7.795], [6.244, 6.81, 11.941], [5.643, 7.14, 6.003], [7.098, 10.354, 5.727], [5.435, 2.743, 12.942], [4.08, 8.635, 10.103], [0.276, 7.023, 7.331], [8.354, 10.364, 10.473], [7.48, 3.646, 11.456], [0.206, 3.027, 9.047], [8.124, 0.929, 5.066], [9.107, 7.23, 10.923], [2.207, 9.031, 15.609], [0.469, 2.015, 23.504], [0.47, 7.27, 23.502], [5.722, 3.168, 23.925], [6.905, 1.137, 17.175], [7.653, 8.608, 19.765], [9.223, 8.419, 23.926], [9.22, 9.855, 22.398], [3.741, 8.42, 19.838], [5.742, 9.19, 20.187], [2.214, 8.417, 23.928], [7.469, 7.271, 23.507], [7.469, 0.766, 21.917], [3.969, 0.765, 21.915], [2.22, 4.604, 22.405], [5.72, 8.419, 23.934], [9.22, 5.977, 23.875], [7.235, 3.374, 18.466], [2.359, 9.965, 20.351], [2.115, 4.526, 20.274], [3.878, 5.022, 19.136], [9.152, 7.348, 17.422], [5.47, 2.655, 17.456], [9.595, 7.487, 19.644], [7.473, 3.492, 22.11], [3.97, 6.017, 21.92], [0.473, 6.008, 21.922], [0.927, 0.454, 18.38], [0.471, 3.482, 22.113], [3.969, 7.268, 23.506], [5.717, 0.728, 23.872], [2.218, 9.852, 22.397], [4.66, 6.956, 18.826], [0.47, 8.732, 22.104], [2.222, 5.975, 23.876], [5.721, 4.608, 22.401], [4.078, 3.076, 18.882], [1.882, 7.223, 16.525], [7.325, 6.773, 18.732], [5.719, 9.856, 22.402], [9.223, 4.606, 22.404], [5.537, 6.859, 16.958], [5.647, 4.798, 20.315], [9.365, 4.654, 20.28], [0.582, 9.176, 19.579], [1.543, 3.18, 13.633], [2.218, 3.164, 23.933], [8.072, 9.216, 17.857], [3.97, 3.49, 22.116], [9.907, 5.486, 17.818], [9.196, 9.912, 20.232], [2.415, 10.488, 17.032], [3.989, 1.115, 17.252], [9.218, 0.725, 23.87], [3.97, 8.739, 22.117], [0.469, 0.758, 21.919], [7.481, 7.121, 16.152], [1.85, 7.526, 20.165], [7.468, 6.018, 21.922], [5.132, 4.849, 17.393], [6.944, 9.988, 16.166], [9.22, 3.167, 23.93], [5.718, 5.977, 23.875], [3.877, 6.767, 15.79], [7.47, 2.022, 23.5], [0.648, 5.899, 19.674], [7.469, 8.739, 22.116], [2.218, 0.723, 23.869], [3.969, 2.018, 23.501], [7.488, 4.943, 19.596], [2.167, 5.929, 18.18], [10.348, 3.134, 16.657], [9.4, 4.805, 14.749], [9.5, 3.691, 12.617], [3.573, 4.725, 14.358], [5.789, 0.456, 14.584], [10.413, 4.706, 16.132], [4.18, 8.999, 14.197], [2.417, 1.915, 20.072], [2.315, 6.024, 12.806], [1.531, 5.156, 15.742], [8.737, 7.265, 14.132], [5.419, 8.855, 16.433], [9.05, 1.7, 18.308], [1.869, 1.208, 15.33], [1.46, 1.565, 13.785], [0.506, 8.317, 17.779], [8.429, 9.93, 14.615], [3.04, 8.883, 18.068], [10.207, 1.184, 13.464], [5.76, 5.371, 12.592]]}, "structure_after_r2SCAN": {"cell_angstrom": [10.5, 10.5, 29.0], "elements": "O O O O O O Si O O O O Si O Si O O O O O O Si Si O O O Si O O Si Si O O Si O O O Si Si O O O Si O Si O Si O O O O O Si Si Si O O Si Si O Si O Si O Si O O O Si O O O Si O Hf Hf O O Hf O Hf Hf O O Hf O O Hf O O O O O Hf Hf Hf O O O O O O Hf O Hf O O O Hf O Hf O Hf Hf Hf O O Hf O O O O O O Hf O O O O O O O O Hf O O O Hf Hf O O Hf Hf O O O Sr Sr O V Sr Sr O O Sr O Sr O V O O O O O", "tags": "0111001010010010101010111001010000101100101101000110011100100100110111011222112211222222211111112221222212221112211111212111122211211221212221111111111111111111111", "positions_angstrom": [[5.513, 0.102, 5.379], [9.509, 0.68, 9.63], [10.349, 6.678, 11.916], [6.082, 7.084, 10.307], [1.048, 9.253, 6.142], [4.401, 6.578, 8.267], [4.332, 3.256, 9.472], [0.268, 1.223, 5.338], [7.822, 2.478, 13.805], [9.171, 1.807, 7.324], [7.974, 6.078, 5.21], [6.173, 2.5, 14.172], [6.774, 4.021, 6.188], [9.333, 6.546, 7.951], [8.22, 0.517, 11.983], [2.059, 8.61, 8.456], [8.917, 8.871, 10.725], [5.366, 3.629, 8.27], [9.333, 6.544, 9.541], [2.837, 3.448, 8.829], [5.087, 7.702, 9.216], [8.251, 4.642, 5.988], [4.714, 4.265, 10.651], [7.968, 6.733, 11.909], [5.788, 3.613, 15.273], [6.03, 10.327, 8.393], [4.247, 4.987, 6.225], [6.841, 0.012, 9.819], [10.263, 1.562, 8.476], [2.488, 8.888, 9.958], [8.074, 7.434, 7.397], [4.642, 2.486, 5.971], [9.298, 1.867, 5.704], [9.106, 3.44, 5.266], [2.849, 1.082, 12.699], [2.879, 0.58, 5.878], [8.68, 1.123, 13.424], [1.462, 6.389, 11.494], [4.71, 0.629, 7.852], [7.489, 8.835, 5.283], [4.187, 1.787, 10.262], [4.408, 0.924, 6.262], [1.616, 7.836, 10.766], [2.856, 1.29, 11.076], [7.22, 0.104, 7.339], [5.906, 4.168, 11.774], [5.75, 8.758, 8.156], [9.016, 5.047, 7.377], [2.831, 7.26, 6.322], [1.74, 2.478, 10.963], [2.286, 10.41, 10.438], [1.318, 0.357, 6.258], [1.547, 7.996, 7.049], [1.521, 3.603, 9.796], [10.467, 7.965, 15.602], [1.304, 5.079, 10.437], [7.268, 7.373, 5.963], [4.265, 6.544, 6.645], [6.081, 8.252, 12.864], [5.257, 3.793, 6.657], [1.049, 0.831, 7.795], [6.322, 7.01, 11.934], [5.643, 7.14, 6.003], [7.098, 10.354, 5.727], [5.378, 3.034, 12.843], [4.056, 8.565, 10.123], [0.276, 7.023, 7.331], [8.35, 10.418, 10.492], [7.388, 3.961, 11.316], [0.212, 3.032, 9.032], [8.124, 0.929, 5.066], [9.152, 7.277, 10.943], [2.446, 9.68, 15.5], [0.773, 2.981, 23.347], [0.774, 8.236, 23.346], [6.026, 4.134, 23.769], [6.95, 1.758, 17.098], [7.947, 9.335, 19.718], [9.527, 9.386, 23.77], [9.524, 10.821, 22.242], [4.037, 9.27, 19.726], [6.046, 9.99, 20.033], [2.518, 9.384, 23.772], [7.773, 8.237, 23.351], [7.773, 1.732, 21.761], [4.273, 1.732, 21.759], [2.524, 5.57, 22.249], [6.024, 9.385, 23.778], [9.524, 6.943, 23.719], [7.476, 4.113, 18.279], [2.616, 10.831, 20.22], [2.406, 5.402, 20.124], [4.169, 5.781, 19.034], [9.359, 8.178, 17.271], [5.653, 3.373, 17.32], [9.866, 8.296, 19.514], [7.777, 4.458, 21.954], [4.274, 6.983, 21.764], [0.777, 6.975, 21.766], [1.092, 1.173, 18.202], [0.775, 4.449, 21.957], [4.273, 8.234, 23.35], [6.021, 1.694, 23.716], [2.522, 10.819, 22.24], [4.843, 7.742, 18.644], [0.773, 9.699, 21.947], [2.526, 6.942, 23.72], [6.025, 5.574, 22.245], [4.415, 3.825, 18.869], [1.986, 7.864, 16.3], [7.599, 7.539, 18.58], [6.023, 10.822, 22.246], [9.527, 5.572, 22.248], [5.649, 7.575, 16.794], [5.964, 5.684, 20.139], [9.668, 5.544, 20.129], [0.874, 9.976, 19.448], [1.586, 3.644, 13.446], [2.522, 4.131, 23.777], [8.336, 10.013, 17.79], [4.274, 4.457, 21.96], [10.008, 6.252, 17.634], [9.471, 10.734, 20.087], [2.582, 11.235, 16.846], [3.991, 2.086, 16.946], [9.522, 1.691, 23.714], [4.274, 9.705, 21.961], [0.773, 1.725, 21.762], [7.59, 8.112, 16.031], [2.158, 8.354, 19.997], [7.772, 6.984, 21.766], [5.274, 5.554, 17.199], [7.057, 10.548, 16.144], [9.524, 4.133, 23.774], [6.022, 6.943, 23.718], [4.015, 7.407, 15.584], [7.774, 2.988, 23.343], [0.929, 6.769, 19.509], [7.773, 9.706, 21.96], [2.522, 1.689, 23.713], [4.272, 2.984, 23.345], [7.801, 5.681, 19.388], [2.373, 6.676, 17.974], [10.413, 3.789, 16.564], [9.318, 5.519, 14.776], [9.295, 4.274, 12.693], [3.659, 5.18, 14.427], [5.9, 0.957, 14.535], [10.433, 5.358, 16.064], [4.349, 9.54, 14.045], [2.579, 2.752, 19.873], [2.495, 6.207, 12.629], [1.532, 5.844, 15.574], [8.76, 7.987, 13.99], [5.441, 9.55, 16.376], [9.145, 2.226, 18.203], [1.634, 1.705, 15.137], [1.44, 2.031, 13.556], [0.806, 8.96, 17.679], [8.551, 10.527, 14.596], [3.361, 9.894, 18.034], [10.192, 1.713, 13.15], [5.693, 5.634, 12.551]]}, "run_times": ["melt and quench of 2 cells with the learned potential PET-MAD, 64 runs (163 atoms): 2,560 to 5,248 s each on 4 vCPUs (AMD EPYC, Intel Xeon).", "r²SCAN relaxation, 128 runs (163 atoms): 107 to 1,574 s each on 16 vCPUs (AMD EPYC, Intel Xeon).", "HSE06 single point, 4 runs (163 atoms): 439 to 1,027 s each on 16 vCPUs (AMD EPYC, Intel Xeon)."]}